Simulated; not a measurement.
{"formula": "Sr3Ga2ZrO8", "space_group": "P-3m1", "property": "band gap", "method": {"name": "HSE06, without phonons or spin–orbit coupling, but for the values that name the coupling", "program": "dft", "known_error": "In our tests on crystals other than halides to which it gave 4 to 6 eV, HSE06 missed 14 measured band gaps by 0.4 eV on average, nearly always too narrow, and 28 edges of absorption by as much, either way."}, "values": {"band_gap_eV": 5.12, "gap_type": "indirect", "valence_top_at": "K", "conduction_bottom_at": "Γ", "least_direct_gap_eV": 5.16, "least_direct_gap_at": "Γ", "band_gap_with_spin_orbit_eV": 5.12}, "structure": {"cell": {"a": 5.705, "c": 7.162}, "sites": [["Sr", "1a", 0, 0, 0], ["Sr", "2d", "1/3", "2/3", 0.3552], ["Ga", "2d", "1/3", "2/3", 0.7971], ["Zr", "1b", 0, 0, 0.5], ["O", "2d", "1/3", "2/3", 0.042], ["O", "6i", 0.1672, 0.8328, 0.6744]], "relaxed_in": "r²SCAN", "starting_structure": "a calculated one from the Alexandria database"}, "ground_state": {"method": "r²SCAN", "program": "dft", "energy_above_hull_meV_per_atom": 79, "band_gap_eV": 4.2, "magnetic_order": "none"}, "notes_on_the_results": {"notes": ["Spin–orbit coupling doesn't change the gap in r²SCAN on this structure, and so is taken not to change HSE06's."]}, "run_times": {"this_property": ["HSE06 single point with band energies (14 atoms, 36 k-points, bands at 3 k-points): 14 s on 16 vCPUs (AMD EPYC).", "r²SCAN+SOC single point with band energies (14 atoms, 4×4×4 k-mesh, with a search for the band edges over many further k-points): 11 s on 16 vCPUs (AMD EPYC).", "Together these used 6.7 vCPU-minutes.", "Of these, the runs added for a study of the band edges with spin–orbit coupling (methods run: r²SCAN+SOC) used 2.9 vCPU-minutes.", "A calculation may also rest on runs that weren't added for it."]}}